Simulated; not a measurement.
{"formula": "Ba2ScHO3", "space_group": "I4mm", "property": "orbital make-up of the electronic states", "method": {"name": "r²SCAN, with Löwdin's projections of the states", "program": "our DFT code", "known_error": "In our tests on 61 crystals, our DFT code and VASP agreed within 0.05 eV on a centre and 1 point on a share nine times in ten, but another choice of orbitals often changes a share by 10 to 60% of itself, and typically moves a centre by 0.1 eV, or by 0.3 for an early metal's d and 0.7 for a metal's p."}, "notes": ["Our DFT code projects the states on free atoms' orbitals, made orthogonal by Löwdin's method, and our own script averages over energy, so counts and shares are approximate.", "A shell's centre is the mean energy of the middle 80% of its filled states, over all its element's atoms, and its marks are the means around their 10% and 90% points. Its count includes its share of the bonds, so a formally empty shell has one too.", "What a shell has below the lowest energy that is counted, as in the 2s bands of N, O and F, is left out, so its count can be short.", "Energies are from the valence-band top, and states are counted down to −12 eV, or −17 for Ba 5p. A shell may have gaps between its marks, so its centre is a mean and needn't be a level. Weight in a distant band can pull a mark far out, and the centre too.", "The shares of the highest filled and the lowest empty state are means over any states that are degenerate with them. Those within 0.3 eV can differ, since a flatter band nearby can outweigh that state.", "The rest of the states lies in shells that aren't named, such as most elements' outer s, or in no orbital, as between the atoms. Most metals' empty p shells aren't projected on, so their neighbours' counts and shares take in part of that weight.", "The empty d shell of Ba is projected on for the shares, and not for the counts.", "The d shells of Ba and Sc are wide enough to take in part of the neighbours' states, so their weight in the filled states can be too high.", "These states are calculated without spin–orbit coupling, which would split Ba 5p.", "The remaining notes are on the crystal's structure and ground state.", "The gap in r²SCAN is typically 20 to 30% too narrow, by our tests."], "caution": "The crystal's structure or ground state is in some doubt; see the notes after the results.", "structure": {"cell": {"a": 4.154, "c": 13.579}, "sites": [["Ba", "2a", 0, 0, 0], ["Ba", "2a", 0, 0, 0.2732], ["Sc", "2a", 0, 0, 0.6243], ["O", "2a", 0, 0, 0.4756], ["O", "4b", 0, 0.5, 0.1433], ["H", "2a", 0, 0, 0.7999]], "relaxed_in": "r²SCAN", "starting_structure": "a calculated one, made by putting other elements into a structure from the Materials Project or the Crystallography Open Database and relaxing it with the learned potential PET-OMat"}, "values": {"filled_shells": {"Ba 5p": {"electrons_per_atom": 5.9, "centre_eV": -10.85, "lower_mark_eV": -11.3, "upper_mark_eV": -10.1}, "Sc 3d": {"electrons_per_atom": 1.4, "centre_eV": -1.77, "lower_mark_eV": -3.7, "upper_mark_eV": -0.9}, "O 2p": {"electrons_per_atom": 5.2, "centre_eV": -1.28, "lower_mark_eV": -2.4, "upper_mark_eV": -0.3}, "H 1s": {"electrons_per_atom": 1.6, "centre_eV": -1.08, "lower_mark_eV": -2.6, "upper_mark_eV": -0.2}}, "shares_within_0.3_eV_of_the_valence_band_top_percent": {"O 2p": 74, "H 1s": 15, "Ba 5d": 5, "Sc 3d": 1, "the rest": 5}, "shares_within_0.3_eV_of_the_conduction_band_bottom_percent": {"Ba 5d": 73, "O 2p": 6, "Sc 3d": 2, "the rest": 19}, "shares_of_the_highest_filled_state_percent": {"O 2p": 71, "H 1s": 20, "Ba 5d": 3, "Sc 3d": 1, "the rest": 6}, "shares_of_the_lowest_empty_state_percent": {"Ba 5d": 93, "the rest": 7}}, "ground_state": {"method": "r²SCAN", "program": "our DFT code", "energy_above_hull_meV_per_atom": 12, "magnetic_order": "none"}, "notes_on_the_results": {"notes": ["The highest energy at which Ba 5p holds most of the states is −10.46 eV, and the next band begins 7.10 eV above that.", "The remaining notes are on the crystal's structure and ground state.", "The crystal lies 12 meV per atom above another structure of this formula, one built by analogy with a form of Ba₂ScO₃F, in space group P4/nmm."]}, "run_times": {"this_property": ["Our DFT code, r²SCAN single point with density of states, 2 runs (7 atoms, 7×7×7 k-mesh, 14×14×14 k-mesh for the density of states): 23 to 32 s each on 16 vCPUs (Intel Xeon).", "Of these, the runs added for the analysis of the shells (methods run: r²SCAN) used 8.5 vCPU-minutes.", "Of these, the runs added for the analysis of the band edges (methods run: r²SCAN) used 6.1 vCPU-minutes.", "A calculation may also rest on runs that weren't added for it."]}}